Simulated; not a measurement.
{"formula": "Ca2SnS3", "space_group": "P-3m1", "property": "band gap under pressure", "method": {"name": "r²SCAN, from cells of slightly less and more volume with the shape and atoms relaxed, at 0 K", "program": "dft", "known_error": "In our tests of r²SCAN on nine mostly stiff crystals without moments, the gap's dE/d ln V was on average 1.0 eV from the measured one and its dE/dP 7 meV per GPa, though a soft crystal's error per GPa can be many times that."}, "notes": ["The slopes leave out spin–orbit coupling, which can change them.", "The remaining notes are on the crystal's structure and ground state.", "The gap in r²SCAN is typically 20 to 30% too narrow, by our tests."], "caution": "Some of these results are doubtful; see the notes after them.", "values": {"gap_slope_with_pressure_meV_per_GPa": null, "gap_slope_with_log_volume_eV": null, "least_direct_gap_slope_with_log_volume_eV": 0.59, "hydrostatic_bulk_modulus_GPa": 60.2}, "structure": {"cell": {"a": 4.057, "c": 10.046}, "sites": [["Ca", "2d", "1/3", "2/3", 0.3372], ["Sn", "1a", 0, 0, 0], ["S", "1b", 0, 0, 0.5], ["S", "2d", "1/3", "2/3", 0.8244]], "relaxed_in": "r²SCAN", "starting_structure": "a calculated one from the Open Quantum Materials Database"}, "ground_state": {"method": "r²SCAN", "program": "dft", "energy_above_hull_meV_per_atom": 63, "band_gap_eV": 1.98, "band_gap_with_spin_orbit_eV": 1.94, "magnetic_order": "none"}, "notes_on_the_results": {"notes": ["With 2% less and more volume (steps of 0.02 in ln V), and the shape and atoms relaxed, the pressure changes by +1.25 and −1.16 GPa, which is a bulk modulus of 60.2 GPa. Each 1% of volume changes a by 0.35% and c by 0.29%.", "The r²SCAN gap changes by −32 meV when squeezed and by +10 meV when stretched. Those make no single slope, as the bottom of the conduction bands moves to another k-point when squeezed. The squeezed side alone gives a dE/d ln V of 1.61 eV and the stretched side 0.50, and neither counts as a result.", "The least direct gap changes by −14 meV when squeezed and by +10 meV when stretched, so its dE/d ln V is 0.59 eV and its dE/dP is −9.9 meV per GPa.", "A slope of under 1 eV in the volume is within the method's error, so even its sign is unsure.", "The remaining notes are on the crystal's structure and ground state.", "Another structure of this formula, one from Alexandria in space group Immm, lies 9 meV per atom below the crystal."]}, "run_times": {"this_property": ["r²SCAN relaxation in a fixed cell, 5 runs (6 atoms, 243 k-points): from 4 s to 7 s (both of those: 1 step) on 4 vCPUs (AMD EPYC), summing to 27 s.", "r²SCAN single point with band energies, 3 runs (6 atoms, 72 k-points, bands at 34 k-points): 3 to 4 s each on 4 vCPUs (AMD EPYC), summing to 11 s.", "Together these used 2.5 vCPU-minutes."]}}